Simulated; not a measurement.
{"formula": "Zr3Rh2AuAl3", "space_group": "P-62m", "property": "plasma frequency and Fermi velocity", "method": {"name": "r²SCAN", "program": "The DFT code and BoltzTraP2 26.3.1", "known_error": "In our tests on 28 metals, its plasma frequencies missed the measured ones by 13% in the median and were mostly too high, most of all in the magnets Fe and FeSn, at 1.7 and 2.6 times the measured."}, "notes": ["BoltzTraP2 interpolated the bands from 120 irreducible k-points. The sums over the Fermi surface are at 300 K, without spin–orbit coupling. The plasma frequency is Drude's, unscreened. All electrons are taken to have one mean free path λ, which isn't calculated. Correlations that make electrons heavier are left out."], "caution": "Some of these results are doubtful; see the notes after them.", "values": {"plasma_frequency_eV": 3.17, "rms_fermi_velocity_1e5_m_per_s": 5.72, "resistivity_times_mean_free_path_1e-16_ohm_m2": 29.3, "lowest_plasma_frequency_eV": 1.07, "highest_plasma_frequency_eV": 5.28, "resistivity_times_mean_free_path_along_best_axis_1e-16_ohm_m2": 10.8, "resistivity_times_mean_free_path_along_worst_axis_1e-16_ohm_m2": 208}, "structure": {"cell": {"a": 7.274, "c": 3.464}, "sites": [["Zr", "3f", 0.4034, 0, 0], ["Rh", "2d", "1/3", "2/3", 0.5], ["Au", "1a", 0, 0, 0], ["Al", "3g", 0.7306, 0, 0.5]], "relaxed_in": "r²SCAN", "starting_structure": "a calculated one from the Open Quantum Materials Database"}, "ground_state": {"method": "r²SCAN", "program": "dft", "energy_above_hull_meV_per_atom": 43, "magnetic_order": "none"}, "notes_on_the_results": {"notes": ["The plasma frequency is 1.07 eV in the ab plane and 5.28 along c, with a root mean square of 3.17. On their own k-mesh, these sums have 0.21 states per eV and atom at the Fermi level.", "The resistivity times λ is 208 × 10⁻¹⁶ Ω m² in the ab plane and 10.8 along c, with a harmonic mean of 29.3.", "Its free electrons move almost only along one direction. Such a metal often opens a gap by a Peierls distortion, which needs a larger cell or less symmetry than the relaxation allows."]}, "run_times": {"this_property": ["r²SCAN single point with band energies, 2 runs (9 atoms, 396 k-points): 18 s (bands at 56 k-points) and 24 s (bands at 120 k-points) on 4 vCPUs (AMD EPYC).", "r²SCAN single point with band energies (9 atoms, 396 k-points, bands at 320 k-points): 14 s on 16 vCPUs (AMD EPYC).", "BoltzTraP2, band interpolation and Boltzmann transport, 2 runs (9 atoms, 5 bands): 3 s (56 irreducible k-points) and 3 s (120 irreducible k-points) on 4 vCPUs (AMD EPYC).", "Together these used 6.9 vCPU-minutes."]}}